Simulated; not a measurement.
{"material": "amorphous Hf₇₃Al₂₇ oxide", "family": "amorphous high-κ oxides", "design": {"base": "Hf", "second": "Al", "second_percent": 27, "third": null, "third_percent": 0, "fourth": null, "fourth_percent": 0, "nitrogen": 0}, "nominal_atomic_percent": {"Al": 9.42, "Hf": 25.48, "O": 65.1}, "method": "One cell of this glass, which learned potentials quenched from the melt and DFT then relaxed. One cell's values scatter about the glass's. Springs kept the hot anions from pairing. So fast a quench leaves more disorder than a real glass has, and the composition may really crystallise or unmix. VASP then calculated the cells in r²SCAN+rVV10 at one k-point, without spin. A cell counts as relaxed if no force is over 0.15 eV/Å. A learned potential proposes how the ions follow a strain or a field, and directions in which it slides are pinned. That can leave one cell's modulus a fifth too high. The moduli are Voigt's averages, an upper bound. Neighbours are counted within 1.32 times the cation's usual distance to its three nearest anions, and their means are over the cations. The mean bond length averages each kind of bond's median. The formation energy is from the elements' crystals and molecules, whose runs had their own cutoff and k-meshes, with no correction. The electrons' responses are plain r²SCAN's. The spectrum is of independent electrons on a finer mesh, with the empty bands raised by HSE06's shift. Tauc's line is fitted where α is 30,000 to 200,000 per cm, and no gap is given where it ends well below the cells' lowest transitions. The index is at 633 nm, from ε∞ in a finite field, with that spectrum's dispersion.", "check_against_measurements": {"summary": "Against measurements on dense films and bulk glasses of oxides and oxynitrides, this method's mean error, and its root-mean-square error in a change, were: density 1% low and 5% (45 cases); Young's modulus 18% low and 21% (29 cases); index 1% high and 3% (34 cases); dielectric constant κ 3% low and 37% (76 cases); Tauc gap 13% low and 23% (31 cases, and 1 with no value). Over amorphous materials of all sorts, they were 1% high and 2% for 50 bond lengths, and 1% high and 13% for 53 coordination numbers. No formation energy or thermal conductivity was compared.", "properties": {"density": {"bar": "met", "least_change_taken_as_resolved": "12%"}, "Young's modulus": {"bar": "missed, with an error in a change of 21% (23% among films), against a bar of 11% and 64% for predicting no change", "least_change_taken_as_resolved": "26%"}, "refractive index": {"bar": "missed, with an error in a change of 4.1% among films, against a bar of 3.5% and 19% for predicting no change", "least_change_taken_as_resolved": "7%"}, "dielectric constant κ": {"bar": "missed, with an error in a change of 37% (45% among films), against a bar of 15% and 90% for predicting no change", "least_change_taken_as_resolved": "57%"}, "Tauc gap": {"bar": "missed, with an error in a change of 23%, against a bar of 9% and 39% for predicting no change", "least_change_taken_as_resolved": "26%"}, "mean bond length": {"bar": "missed, with an error in a change of 2.7% among films, against a bar of 2% and 22% for predicting no change", "least_change_taken_as_resolved": "4%"}, "mean coordination number": {"bar": "missed, with an error in a change of 13% (15% among films), against a bar of 10% and 69% for predicting no change", "least_change_taken_as_resolved": "17%"}}}, "atoms_in_the_cell": {"Al": 10, "Hf": 26, "O": 67}, "density_g_per_cm3": 8.216, "youngs_modulus_gpa": 155.931, "mean_coordination": 6.139, "mean_bond_length_angstrom": 2.054, "formation_energy_ev_per_atom": -3.59, "static_dielectric_constant": 17.689, "refractive_index": 2.017, "tauc_gap_ev": 5.475, "bulk_modulus_gpa": 131.106, "shear_modulus_gpa": 59.892, "electronic_dielectric_constant": 3.96, "hse06_gap_between_levels_at_gamma_ev": 5.206, "failures": [], "structure_from_the_learned_potential": {"cubic_cell_side_angstrom": 10.686, "positions_angstrom": {"Al": [[7.837, 0.764, 7.378], [4.583, 8.7, 0.585], [2.332, 4.219, 2.103], [10.13, 5.483, 5.534], [2.594, 5.016, 7.932], [2.806, 8.879, 3.18], [0.032, 7.124, 2.4], [1.102, 0.538, 4.706], [3.429, 3.297, 10.157], [9.824, 3.218, 2.538]], "Hf": [[8.062, 5.461, 3.48], [3.486, 9.562, 6.366], [3.204, 0.296, 9.649], [3.286, 2.522, 6.659], [0.572, 9.028, 0.07], [8.807, 4.324, 8.316], [0.402, 1.826, 10.621], [5.879, 4.35, 5.832], [0.459, 5.187, 10.686], [6.459, 0.293, 1.234], [2.578, 6.299, 5.093], [8.113, 7.63, 1.016], [10.394, 8.53, 4.959], [7.73, 9.544, 9.266], [6.229, 2.616, 9.053], [3.86, 1.583, 3.683], [3.04, 7.677, 8.893], [9.551, 0.145, 2.251], [0.363, 10.491, 7.557], [5.414, 7.113, 3.787], [6.633, 10.382, 4.659], [10.466, 7.169, 8.093], [5.869, 6.07, 9.234], [7.526, 7.846, 6.401], [6.602, 4.156, 1.056], [9.193, 2.594, 5.444]], "O": [[10.527, 3.482, 9.6], [9.842, 4.311, 4.16], [7.26, 7.42, 2.757], [0.575, 3.853, 1.671], [5.195, 3.028, 7.318], [7.217, 9.751, 7.17], [2.203, 5.425, 3.358], [5.921, 8.515, 5.199], [8.344, 10.471, 0.42], [7.0, 7.643, 8.48], [0.597, 10.683, 1.163], [4.579, 2.969, 4.994], [1.123, 8.613, 8.681], [4.407, 1.857, 9.497], [9.907, 1.846, 3.673], [4.621, 10.48, 0.441], [0.934, 7.076, 0.762], [10.06, 4.047, 6.657], [4.56, 5.766, 5.052], [2.531, 4.543, 6.257], [7.677, 10.474, 2.889], [3.452, 2.931, 2.346], [2.975, 7.616, 6.886], [5.448, 0.505, 3.062], [7.515, 3.767, 4.908], [3.548, 8.129, 4.592], [9.607, 1.94, 1.247], [4.078, 5.876, 8.276], [2.239, 1.873, 5.002], [1.457, 6.041, 8.829], [8.412, 8.92, 4.941], [2.653, 0.689, 7.489], [8.071, 2.545, 7.56], [4.257, 8.229, 2.26], [9.931, 8.794, 6.955], [10.562, 10.195, 3.911], [1.27, 7.957, 3.423], [5.105, 4.207, 10.184], [3.991, 9.435, 8.366], [2.489, 4.646, 0.331], [7.773, 1.05, 5.588], [9.769, 6.745, 4.079], [4.724, 0.217, 5.518], [9.645, 5.86, 9.397], [2.351, 1.948, 0.103], [7.017, 6.075, 0.247], [2.669, 3.403, 8.507], [8.196, 3.854, 2.222], [9.825, 8.628, 1.78], [9.232, 0.17, 8.359], [6.316, 2.176, 0.75], [1.464, 9.737, 5.838], [2.669, 9.049, 10.648], [9.013, 6.335, 6.814], [0.979, 0.261, 9.44], [6.99, 6.243, 5.105], [6.784, 0.701, 8.962], [4.541, 7.309, 10.214], [9.419, 8.387, 9.768], [9.456, 6.047, 1.628], [2.541, 10.597, 3.472], [7.711, 3.747, 9.942], [6.505, 8.864, 0.335], [10.631, 1.168, 6.144], [6.817, 4.961, 7.73], [0.711, 6.64, 6.049], [6.046, 5.221, 2.746]]}}, "structure_relaxed_by_dft": {"cubic_cell_side_angstrom": 10.653, "positions_angstrom": {"Al": [[7.821, 0.764, 7.359], [4.557, 8.679, 0.571], [2.322, 4.213, 2.077], [10.116, 5.462, 5.515], [2.57, 4.983, 7.906], [2.801, 8.859, 3.158], [0.058, 7.092, 2.389], [1.133, 0.52, 4.702], [3.4, 3.279, 10.132], [9.772, 3.206, 2.517]], "Hf": [[8.036, 5.447, 3.48], [3.51, 9.512, 6.334], [3.182, 0.292, 9.62], [3.292, 2.499, 6.646], [0.574, 9.009, 0.074], [8.78, 4.322, 8.283], [0.376, 1.822, 10.6], [5.86, 4.348, 5.812], [0.416, 5.18, 0.013], [6.437, 0.276, 1.237], [2.568, 6.282, 5.077], [8.087, 7.614, 1.012], [10.36, 8.503, 4.941], [7.722, 9.512, 9.232], [6.21, 2.59, 9.046], [3.86, 1.6, 3.663], [3.036, 7.636, 8.86], [9.518, 0.139, 2.262], [0.386, 10.46, 7.538], [5.392, 7.092, 3.763], [6.631, 10.341, 4.672], [10.429, 7.159, 8.072], [5.857, 6.023, 9.221], [7.472, 7.797, 6.396], [6.534, 4.144, 1.077], [9.184, 2.583, 5.427]], "O": [[10.458, 3.475, 9.568], [9.819, 4.29, 4.143], [7.25, 7.389, 2.759], [0.573, 3.797, 1.653], [5.186, 3.029, 7.307], [7.206, 9.724, 7.126], [2.158, 5.425, 3.32], [5.868, 8.492, 5.22], [8.326, 10.409, 0.424], [6.99, 7.621, 8.473], [0.594, 0.014, 1.175], [4.581, 2.964, 4.974], [1.133, 8.587, 8.651], [4.387, 1.846, 9.463], [9.841, 1.836, 3.646], [4.606, 10.459, 0.44], [0.954, 7.063, 0.745], [10.05, 4.035, 6.641], [4.537, 5.754, 5.026], [2.523, 4.525, 6.228], [7.654, 10.4, 2.892], [3.494, 2.963, 2.309], [2.983, 7.57, 6.853], [5.45, 0.519, 3.067], [7.499, 3.755, 4.891], [3.538, 8.106, 4.566], [9.526, 1.931, 1.235], [4.062, 5.834, 8.259], [2.242, 1.879, 4.979], [1.432, 6.017, 8.787], [8.376, 8.861, 4.93], [2.628, 0.668, 7.474], [8.034, 2.544, 7.552], [4.261, 8.216, 2.251], [9.908, 8.782, 6.932], [10.538, 10.176, 3.914], [1.269, 7.948, 3.41], [5.059, 4.19, 10.172], [3.987, 9.395, 8.339], [2.458, 4.637, 0.312], [7.768, 1.054, 5.573], [9.748, 6.716, 4.047], [4.715, 0.252, 5.515], [9.588, 5.858, 9.369], [2.333, 1.936, 0.107], [6.967, 6.06, 0.298], [2.641, 3.37, 8.478], [8.158, 3.864, 2.198], [9.806, 8.594, 1.787], [9.219, 0.191, 8.339], [6.317, 2.155, 0.712], [1.48, 9.695, 5.82], [2.676, 9.016, 10.623], [8.991, 6.312, 6.772], [0.972, 0.248, 9.434], [6.954, 6.22, 5.092], [6.762, 0.679, 8.928], [4.544, 7.285, 10.177], [9.413, 8.362, 9.734], [9.466, 6.017, 1.585], [2.547, 10.575, 3.461], [7.635, 3.807, 9.9], [6.481, 8.839, 0.332], [10.614, 1.165, 6.115], [6.794, 4.985, 7.673], [0.713, 6.634, 6.028], [6.006, 5.213, 2.767]]}}, "run_times": ["melt and quench on the learned potential PET-MAD-S 1.6, 6 runs (98 to 103 atoms): 4,710 to 4,910 s each on 4 vCPUs (AMD EPYC).", "r²SCAN+rVV10 relaxation in VASP, 6 runs (98 to 103 atoms): 224 to 498 s each on 16 vCPUs (AMD EPYC, Intel Xeon).", "r²SCAN response to a field in VASP, 4 runs (98 to 103 atoms): 670 to 1,364 s each on 16 vCPUs (AMD EPYC, Intel Xeon).", "r²SCAN+rVV10 force constants in VASP, 4 runs (98 to 103 atoms): 366 to 830 s each on 16 vCPUs (AMD EPYC).", "r²SCAN+rVV10 elastic constants in VASP, 6 runs (98 to 103 atoms): 756 to 1,774 s each on 16 vCPUs (AMD EPYC, Intel Xeon).", "HSE06 levels in VASP, 4 runs (98 to 103 atoms): 146 to 325 s each on 16 vCPUs (AMD EPYC, Intel Xeon).", "r²SCAN optical spectrum in VASP, 4 runs (98 to 103 atoms): 541 to 836 s each on 16 vCPUs (AMD EPYC, Intel Xeon)."]}